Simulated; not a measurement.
{"formula": "Co7Al", "space_group": "Fm-3m", "property": "magnetic ground state among collinear orders", "method": {"name": "r²SCAN", "program": "dft", "known_error": "On metals of V to Ni other than oxides and halides in our tests, it told rightly whether a magnet has a net moment or is an antiferromagnet in 82 of 96, made strong magnets' net moments 14% too large on average, and gave moments to 13 of 22 that have no magnetic order. Its competing phases and elements may have used any of our builds. Put on one zero, their energies agreed within 0.13 meV per atom in nine of ten, but about one magnetic run in fifty ended in another state."}, "notes": ["The moments are spins alone, and a site's is that within a sphere whose radius is about 0.4 of its atom's shortest bond.", "A label such as Co1 counts that element's sites, in the structure's order.", "Moments that are too large can reverse the polarisation's sign, as they do in iron.", "r²SCAN puts the magnetic metals Cr, Fe and Co too low in energy beside many of their compounds, so one that has been made can seem unstable, most of all where that element is among its competing phases.", "In our tests r²SCAN made most magnetic metals' net moments too large, a few by over half. A weak moment can be several times too large, and even a large one may not be real."], "caution": "Some of these results are doubtful; see the notes after them.", "structure": {"cell": {"a": 7.085}, "sites": [["Co", "4a", 0, 0, 0], ["Co", "24d", 0, 0.25, 0.25], ["Al", "4b", 0.5, 0.5, 0.5]], "relaxed_in": "r²SCAN", "starting_structure": "a calculated one from the Alexandria database"}, "values": {"magnetic_order": "ferromagnetic", "kind_of_order_is_decided_in_this_method": true, "net_moment_μB_per_formula_unit": 11.67, "magnetisation_T": 1.53, "site_moments_μB": {"Co1": 1.94, "Co2": 1.75, "Al": -0.08}, "spin_polarisation_at_fermi_level_percent": -68, "list_of_orders": [{"order": "parallel spins", "energy_meV_per_magnetic_atom": 0}, {"order": "spins opposed in 1/4 of the Co1–Co2 pairs at 2.51 Å and 1/4 of the Co2–Co2 pairs at 2.51 Å", "energy_meV_per_magnetic_atom": 147}, {"order": "spins opposed in 1/3 of the Co1–Co2 pairs at 2.51 Å and 1/3 of the Co2–Co2 pairs at 2.51 Å", "energy_meV_per_magnetic_atom": 162}, {"order": "spins opposed in all of the Co1–Co2 pairs at 2.51 Å and none of the Co2–Co2 pairs at 2.51 Å", "energy_meV_per_magnetic_atom": 169}]}, "ground_state": {"method": "r²SCAN", "program": "dft", "energy_above_hull_meV_per_atom": 69}, "notes_on_the_results": {"notes": ["By their coarse meshes of k-points, the list's energies can be several meV off.", "The polarisation is averaged over about 0.1 eV, and is negative since it favours the minority spin.", "This is the lowest state found from 11 collinear starts. The list's distances and energies, per Co, are from rougher runs with fewer k-points, on the structure relaxed from parallel spins. With the two compared states relaxed and with the full k-points, the best other state lies 135 meV per Co higher. The list leaves out further states, from +187 up."]}}